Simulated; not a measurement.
{"formula": "K2ReH9", "space_group": "P-62m", "property": "relaxed structure and ground state", "method": {"name": "r²SCAN", "program": "VASP 6.6.1", "in_general": "The crystal is relaxed with density functional theory in VASP, a plane-wave PAW code, using r²SCAN, a meta-GGA functional, with spin. DFT starts from a learned potential's guess (PET-MAD or PET-OMat) where that lies near the starting structure, and from the starting structure too where the guess goes far. A few collinear magnetic orders are tried wherever a moment survives, and the relaxation keeps the starting symmetry unless such an order lowers it. All this is at 0 K, for perfectly ordered crystals, without zero-point energy, spin–orbit coupling, a Hubbard U or long-range dispersion forces. VASP gives the energies, forces and stresses, and our own optimiser moves the atoms and the cell, with the stress corrected for the finite cutoff."}, "values": {"volume_Å3_per_atom": 11.97, "density_g_per_cm3": 3.16, "formation_energy_eV_per_atom": -0.329, "cohesive_energy_eV_per_atom": 2.84, "band_gap_eV": 5.67, "least_direct_gap_eV": 5.76, "magnetic_order": "none"}, "structure": {"cell": {"a": 9.508, "c": 5.504}, "sites": [["K", "3f", 0.4079, 0, 0], ["K", "3g", 0.7367, 0, 0.5], ["Re", "1a", 0, 0, 0], ["Re", "2d", "1/3", "2/3", 0.5], ["H", "3f", 0.8241, 0, 0], ["H", "6i", 0.1268, 0, 0.2165], ["H", "6k", 0.1434, 0.5101, 0.5], ["H", "12l", 0.2229, 0.6908, 0.2779]], "relaxed_in": "r²SCAN", "starting_structure": "a measured one from the Crystallography Open Database", "before_relaxation": {"space_group": "P-62m", "cell": {"a": 9.599, "c": 5.549}, "sites": [["K", "3f", 0.4124, 0, 0], ["K", "3g", 0.7373, 0, 0.5], ["Re", "1a", 0, 0, 0], ["Re", "2d", "1/3", "2/3", 0.5], ["H", "3f", 0.825, 0, 0], ["H", "6i", 0.1288, 0, 0.2077], ["H", "6k", 0.1442, 0.5127, 0.5], ["H", "12l", 0.2238, 0.6916, 0.2805]]}}, "measured": ["Measured at an unlisted temperature: a = 9.599 Å and c = 5.549 Å (Bronger et al., Zeitschrift für anorganische und allgemeine Chemie 625, 1143, 1999; COD 1520899). The relaxed volume is 2.7% smaller. In the measured cell, the relaxed fractional coordinates put every atom within 0.06 Å of its measured place."], "notes_on_the_results": {"notes": ["Relaxed K₂ReH₉: space group P-62m, 36 atoms in the primitive cell, 11.97 Å³ per atom, 3.16 g/cm³", "Neighbours: K1 has 14 H at 2.89 to 3.01 Å. K2 has 14 H at 2.66 to 3.08 Å. Re1 and Re2 have 9 H at 1.67 to 1.70 Å [ReH₉ tricapped trigonal prism]. H1 has 1 Re at 1.67 Å and 2 K at 2.87 Å. H2 and H4 have 1 Re at 1.69 to 1.70 Å and 3 K at 2.66 to 2.98 Å. H3 has 1 Re at 1.67 Å and 4 K (2 at 3.01, 1 at 3.07 and 1 at 3.08 Å). The shortest K–Re distance is 3.55 Å.", "Formation energy: −0.329 eV per atom, from bcc K (space group Im-3m), hcp Re (space group P6_3/mmc) and H₂ molecules.", "Magnetism: no moments survive from a start with parallel spins.", "Band gap (r²SCAN): 5.67 eV, indirect, from L to K. The least direct gap is 5.76 eV, at H."]}, "run_times": {"this_calculation": ["The learned potential PET-MAD, first guess at the structure, which DFT may not use (36 atoms): 11 s on 4 vCPUs (AMD EPYC).", "VASP, r²SCAN single point, 2 runs (36 atoms): 5.4 min (16 k-points, spin-polarised, light settings) and 9.7 min (96 k-points) on 4 vCPUs (Intel Xeon).", "The learned potential PET-OMat, finite-difference Hessian to precondition DFT's relaxation (36 atoms): 11 s on 4 vCPUs (AMD EPYC).", "VASP, r²SCAN relaxation (36 atoms, 16 k-points, 3 steps): 10 min on 4 vCPUs (Intel Xeon).", "VASP, r²SCAN single point with band energies (36 atoms, 36 k-points, bands at 80 k-points): 15 min on 16 vCPUs (AMD EPYC).", "Together these used 5.8 vCPU-hours."]}}